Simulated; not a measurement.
{"fragment": "cyclo[C(CH2CH3)(SiI)CHCHCHCH]", "formula": "SiC7H9I", "face": "δ-Ni₂Si(100)", "about": "Part of a network of reactions for the thermal atomic layer deposition of Ni2Si on itself. The slab was cut from the crystal at rev-vdW-DF2's lattice (a = 5.016, b = 3.715, c = 7.040 Å), and is 6.9 Å thick, with its lowest 44% of atoms held and Ni outermost. In rev-vdW-DF2 it had the lowest surface energy, by only 1 to 3%, of 57 endings of 9 low-index faces that aren't polar, each in its smallest cell, at chemical potentials midway between those of the film's equilibria with its two neighbouring solids. In rev-vdW-DF2's tests of this slab with Cl, CO and an adatom, a finer k-mesh than the energies' moved an energy of adsorption by up to 0.007 eV (0.5%), a wider cell (where the site was the same) by 0.009 eV (0.7%), and more held layers by 0.07 eV (5.0%), where the percentages are of those energies' mean size. The film is taken to be this form of the crystal, though it may grow in another, or be amorphous.", "method": "Plane-wave PAW DFT. rev-vdW-DF2 made the structures and vibrations, from starts that learned potentials proposed, and r²SCAN+rVV10, optB88-vdW and RPBE are single points on those structures. optB88-vdW is close kin to rev-vdW-DF2, so their agreement shows little, and RPBE has no dispersion, so it binds large fragments too weakly. A star marks what is adsorbed. Each fragment is alone in its cell on a clean face, where a film that grows is crowded and rough. Energies are electronic, with no zero-point energy unless they say so. The slab is Ni48Si24, with its lowest 32 atoms held, in a cell of 1.05 nm² by 25 Å, with a dipole correction. Its k-mesh is 2×2 shifted for structures and 3×3 for energies, which are extrapolated from a Gaussian smearing of 0.2 eV. Each energy had a search for lower electronic states. rev-vdW-DF2's also tested for a magnet, and the other methods have spin only where it found one. Free molecules and solids were relaxed in rev-vdW-DF2 too, in cells and meshes of their own, and each method has one cutoff for them and the slab. Atoms count as bonded within 1.22 times the sum of their covalent radii plus 0.1 Å, and hollows of different stacking aren't told apart. Wavenumbers are with the slab held still, so by the reduced mass the stretch of a bond to one of its atoms is too low, by up to about half where that atom is much the lighter.", "search": "The learned potential PET-MAD relaxed 112 starts, which were made by docking it at random sites. It then tried 96 changes to the lowest. Another learned potential relaxed 144 more starts. DFT relaxed 5 of the proposed structures.", "known_errors": ["Against 9 binding energies of H, O and small molecules on Ru, Rh and Ir, derived from measurements, the mean absolute error was 0.33 eV (29% of the mean size) in rev-vdW-DF2, 0.49 (43%) in r²SCAN+rVV10, 0.33 (29%) in optB88-vdW and 0.29 (25%) in RPBE. In rev-vdW-DF2, all of them were too strong. RPBE's error is mostly that of NH₃ and two alkanes, which it binds too weakly or not at all. In rev-vdW-DF2, 7 differences between them of over 0.2 eV (0.61 on average) were 25% off, and 100% had the right sign. So rev-vdW-DF2 missed our pass mark (0.2 eV and 25%, with differences under 50% off and 85% right in sign). Trends between faces are barely tested. No measured case had a halogen, a precursor or a large ligand, or was on Mo or a compound.", "A random 75 early fragments were searched again, about three times as hard and from another seed. In rev-vdW-DF2 that found a state over 0.1 eV lower (3% of a mean formation energy) in 6 of them, by at most 0.8 eV. The larger ones among them had had about 50 to 65 starts on PET-MAD, where later ones have 112."], "first_starts_that_became_something_else_on_PET-MAD": {"cyclo[C(CH2CH3)(Si)CHCHCHCH]* + I*": 37, "[CH3][CH2][C]12[CH][CH][CH][CH]1[Si]2[I]*": 12, "[CH3][CH2][C]1[CH][CH][CH]2[CH]1[Si]2[I]*": 11, "[CH3][CH2][C]12[CH][CH][CH][CH]1[Si]2* + I*": 10, "others": 12}, "formation_energy_eV": {"reaction": "7 CH4(g) + SiH4(g) + HI(g) → cyclo[C(CH2CH3)(SiI)CHCHCHCH]* + 12 H2(g)", "rev-vdW-DF2": 3.64, "r²SCAN+rVV10": 4.27, "optB88-vdW": 3.87, "RPBE": 6.68, "range": "3.04 eV, 66% of their mean size (0.63 eV without RPBE)", "signs": "agree"}, "in_rev-vdW-DF2": {"bonded": "Si to 3 Ni and 2 Si; I to 1 Ni; C to 1 Ni (×4)", "bonds_to_the_slab_Å": {"Si9–Ni(s)": [2.26, 2.36, 2.39], "Si9–Si(s)": [2.78, 2.83], "I10–Ni(s)": [2.55], "C11–Ni(s)": [2.05], "C13–Ni(s)": [2.11], "C15–Ni(s)": [2.11], "C17–Ni(s)": [2.06]}, "own_bonds_Å": {"C1–C5": 1.53, "C5–C8": 1.57, "C8–Si9": 1.99, "Si9–I10": 2.75, "C8–C11": 1.53, "C11–C13": 1.44, "C13–C15": 1.5, "C8–C17": 1.53, "C15–C17": 1.44}, "bader_charge_e": -0.17, "bader_charges_e": {"C1": 0.02, "C5": 0.05, "C8": -0.53, "Si9": 1.0, "I10": -0.32, "C11": -0.13, "C13": -0.15, "C15": -0.15, "C17": -0.13}, "work_function_eV": {"clean": 4.95, "with_it": 4.28}, "d_band_centre_of_the_bonded_atoms_when_clean_eV": -1.57, "largest_move_of_a_slab_atom_Å": 0.49, "wavenumbers_cm-1": "31 47 89 110 112 130 163 177 205 229 249 285 306 331 380 418 454 559 582 707 736 759 774 784 837 876 897 912 943 965 1008 1031 1033 1077 1114 1199 1248 1261 1283 1302 1314 1369 1427 1440 1447 2913 2914 2926 2940 2970 3001 3010 3046 3062", "poses_and_their_eV_above_it_on_the_structures_mesh": [["Si to 3 Ni and 2 Si; I to 1 Ni; C to 1 Ni (×4)", 0.0], ["Si to 3 Ni and 2 Si; I to 1 Ni; C to 1 Ni (×4)", 0.04], ["Si to 2 Ni and 1 Si; I to 1 Ni; C to 1 Ni (×4)", 0.08], ["Si to 2 Ni and 1 Si; I to 1 Ni; C to 1 Ni (×4)", 0.13]], "structure_Å": "C1 0.00 0.00 4.02; H2 0.15 0.03 5.11; H3 -1.04 0.30 3.83; H4 0.66 0.76 3.58; C5 0.30 -1.40 3.49; H6 -0.39 -2.13 3.95; H7 1.32 -1.70 3.79; C8 0.19 -1.58 1.94; Si9 1.37 -0.27 1.02; I10 3.65 -0.27 2.58; C11 -1.29 -1.41 1.60; H12 -1.84 -0.57 2.04; C13 -1.90 -2.70 1.49; H14 -2.87 -2.94 1.95; C15 -0.81 -3.73 1.51; H16 -1.01 -4.72 1.98; C17 0.45 -3.05 1.65; H18 1.31 -3.53 2.13; Ni(s) 1.48 -0.27 -1.37; Si(s) 2.03 -2.43 -0.68; Si(s) -0.75 0.20 -0.70; Ni(s) 3.48 -0.77 0.09; Ni(s) 0.85 1.69 0.03; Ni(s) -2.15 -1.55 -0.26; Ni(s) 0.38 -3.94 -0.21"}, "run_times": ["a search for a fragment's poses with the learned potential PET-MAD (90 atoms): 690 s on 16 vCPUs (AMD EPYC).", "relaxations with a learned potential, and not DFT (90 atoms): 29 s on one shared H100.", "rev-vdW-DF2 relaxation of a slab, 6 runs (72 to 90 atoms): 23 to 222 s each on 16 vCPUs (AMD EPYC, Intel Xeon).", "rev-vdW-DF2 single point on a slab, with a search for lower electronic states, 3 runs (72 to 90 atoms): 17 to 455 s each on 16 vCPUs (AMD EPYC).", "r²SCAN+rVV10 single point on a slab, with a search for lower electronic states, 2 runs (72 to 90 atoms): 100 to 175 s each on 16 vCPUs (AMD EPYC).", "optB88-vdW single point on a slab, with a search for lower electronic states, 2 runs (72 to 90 atoms): 37 to 58 s each on 16 vCPUs (AMD EPYC).", "RPBE single point on a slab, with a search for lower electronic states, 2 runs (72 to 90 atoms): 30 to 43 s each on 16 vCPUs (AMD EPYC).", "rev-vdW-DF2 force constants of an adsorbate by finite differences in the DFT code, 3 runs (90 atoms): 623 to 738 s each on 16 vCPUs (AMD EPYC, Intel Xeon)."]}